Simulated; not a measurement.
{"reaction": "TeH(NiPr2) → TeH(NHiPr) + propene", "what": "Loss of an alkene from NiPr2 in (diisopropylamido)hydridotellurium, in the gas", "ligands": {"NiPr2": "diisopropylamido", "NHiPr": "isopropylamido"}, "about": "Each species is calculated as one uncharged molecule in vacuum, in its lowest form found, whatever its form in a real solid, liquid or vapour. Molecules are chosen to fill series, and some have never been made.", "series": ["Loss of an alkene from NiPr2 in MH(NiPr2), in the gas", "Loss of an alkene from X in TeHX, in the gas"], "method": {"program": "The DFT code, in Gaussian basis sets, with all electrons and scalar relativity (X2C).", "structures": "Shapes, conformers and spins were searched with the learned potential OrbMol-v2. The lowest few of each spin were then relaxed in PBE0-D3(BJ), which also gave the harmonic vibrations. That used x2c-TZVPPall on C and H, and the energies' basis on other atoms.", "energies": "Single points on those structures, each with a search for lower electronic states, in x2c-TZVPPall (quadruple zeta from K on) with added diffuse functions, and with no counterpoise correction. Open shells are unrestricted, and so is a singlet where that lowers it. Each species has the spin that is lowest in ωB97M-V, which is the main method. ωB97M(2) is a double hybrid.", "CCSD(T)": "On restricted Hartree–Fock orbitals, in x2c-TZVPPall, plus MP2's change on going to x2c-QZVPPall with added diffuse functions. Hf to Hg instead have cc-pwCVTZ-PP and cc-pwCVQZ-PP, with core potentials. The valence is correlated, with any shells just under it, and the rest is frozen. It isn't extrapolated to a complete basis.", "thermal_terms": "An ideal gas at 1 bar, of rigid rotors with PBE0-D3(BJ)'s unscaled harmonic vibrations. The entropy of modes under about 100 cm⁻¹ is damped by Grimme's formula. Only one conformer counts, so entropies and free energies of floppy molecules are rough. All the methods share these terms, and the spin–orbit shift.", "charges_and_bond_orders": "Intrinsic charges and spin populations come from the DFT code's own form of intrinsic atomic orbitals, and bond orders are Wiberg–Mayer indices in similar orbitals.", "spin_orbit_coupling": "Its shift is that of self-consistent two-component PBE0, in a triple-zeta basis with spin–orbit core potentials on heavy atoms. A light degenerate radical has its first-order lowering instead, and a free F, Cl or Br atom has its hydride's shift plus that lowering (an atom's from the DFT code's built-in PBE atom)."}, "check_against_measurements": "This kind of step is unchecked, as the check had no such case. On 16 measured enthalpies of reductive elimination (of H2, CH4, SiH4 or a halogen, mostly from groups 13 and 14), ωB97M-V is off by a mean of 11 kJ/mol (3.7%), and passes the marks that were set beforehand.", "check_of_the_search": "Of 139 random reactions that were searched again, with 2.5 times the effort and other random starts, 0 of 263 species and 2 of 32 saddles came out over 4 kJ/mol lower. The largest fall in a barrier was 41 kJ/mol (13%). The reaction enthalpies moved by a mean of 0.1 kJ/mol (0.04%). That leaves out 1 whose repeat hadn't ended.", "products_less_reactants": {"enthalpy_at_298_K_kJ_per_mol": {"ωB97M-V": 65.4, "PBE0-D3(BJ)": 75.0, "r²SCAN-D4": 64.0, "ωB97M(2)": 68.4, "CCSD(T)": 64.9}, "agreement": "The 5 values agree on its sign. They span 11 kJ/mol, or 17% of ωB97M-V's.", "its_parts_kJ_per_mol": {"ωB97M-V electronic energy": 74.1, "spin–orbit shift": 0.0, "PBE0-D3(BJ) zero-point energy": -10.9, "heating to 298 K": 2.2}, "PBE0-D3(BJ)_entropy_at_298_K_J_per_mol_K": 190, "ωB97M-V_Gibbs_energy_at_1_bar_kJ_per_mol": {"298 K": 9, "500 K": -31, "700 K": -70}, "D3(BJ)_dispersion's_part_of_PBE0's_value_kJ_per_mol": 20.7}, "barrier": {"path": "One step, in the reactant's spin, in which a hydrogen moves from the alkyl group's second carbon to the ligand's donor atom, whose bond to that group breaks. No other mechanism was searched, and one may be faster.", "search": "It's the lowest found in 32 tries with the learned potential OrbMol-v2, refined in PBE0-D3(BJ). Only the potential's own saddle, which lies close by, was followed downhill to both sides.", "check_against_measurements": "This kind of step is unchecked, as the check had no such case. A check on 9 measured activation energies (of β-hydride elimination from alkyls of B, Al and Ga, and of the decay of SiH4, Si2H6 and GeH4) missed its marks, as only 5 gave a saddle in PBE0. With ωB97M-V added for such saddles, 9 of the same cases give one, and ωB97M-V is off by a mean of 10 kJ/mol (6.3%), and most on Si2H6, whose saddle lies under its products. Its changes between like molecules are 83% off, and too few are clear for a verdict.", "from_the_separate_reactants_to_the_saddle_without_tunnelling": {"enthalpy_at_298_K_kJ_per_mol": {"ωB97M-V": 273.1, "PBE0-D3(BJ)": 252.4, "r²SCAN-D4": 233.7, "ωB97M(2)": 268.9, "CCSD(T)": 260.4}, "agreement": "The 5 values agree on its sign. They span 39 kJ/mol, or 14% of ωB97M-V's.", "its_parts_kJ_per_mol": {"ωB97M-V electronic energy": 290.4, "spin–orbit shift": -1.0, "PBE0-D3(BJ) zero-point energy": -16.3, "heating to 298 K": 0.0}, "PBE0-D3(BJ)_entropy_at_298_K_J_per_mol_K": 3, "ωB97M-V_Gibbs_energy_at_1_bar_kJ_per_mol": {"298 K": 272, "500 K": 271, "700 K": 270}, "D3(BJ)_dispersion's_part_of_PBE0's_value_kJ_per_mol": -1.2}, "saddle_in_PBE0-D3(BJ)": {"imaginary_wavenumber_cm⁻¹": 1325, "breaking": [{"bond": "C–H", "length_Å": 1.636, "order": 0.29}, {"bond": "N–C", "length_Å": 1.589, "order": 0.83}], "forming": [{"bond": "N–H", "length_Å": 1.161, "order": 0.57}], "moving_hydrogen's_intrinsic_charge_e": 0.28, "centre's_intrinsic_charge_e": 0.18, "atoms_Å": "Te 0.000 0.000 0.000; H 0.896 -0.118 1.390; C -1.958 1.175 2.514; C -2.452 -0.221 2.227; C -3.856 -0.323 1.772; N -1.813 -0.830 0.906; C -1.765 -2.327 1.010; C -1.807 -2.958 -0.366; C -0.610 -2.841 1.844; H -2.473 1.535 3.406; H -0.884 1.226 2.696; H -2.197 1.850 1.691; H -2.165 -0.902 3.030; H -4.404 0.613 1.708; H -4.444 -1.157 2.141; H -2.877 -0.613 0.494; H -2.700 -2.575 1.519; H -2.669 -2.601 -0.931; H -0.901 -2.735 -0.932; H -1.887 -4.042 -0.270; H -0.555 -2.350 2.817; H -0.737 -3.911 2.016; H 0.343 -2.694 1.331"}}, "rates": {"method": "Transition-state theory for this one path, with no tunnelling or recrossing. It's capped where the step or its reverse would outrun the collisions of hard spheres 5 Å across. It's the forward rate alone, in the high-pressure limit, so a small molecule at a reactor's pressure can be far slower, and a surface far faster. The rates aren't checked against measurements, and an error of 10 kJ/mol changes one 8-fold at 300 °C. The methods share their entropies, whose error can be tenfold too, and isn't in the spread.", "200 °C": {"log10_of_the_rate_per_s": {"ωB97M-V": -16.9, "PBE0-D3(BJ)": -14.7, "r²SCAN-D4": -12.6, "ωB97M(2)": -16.5, "CCSD(T)": -15.5}, "spread_across_methods_in_powers_of_ten": 4.4, "in_ωB97M-V": {"set_by": "the saddle", "ΔH_kJ_per_mol": 274, "log10_of_the_prefactor_of_exp(−ΔH/RT)_per_s": 13.3}}, "300 °C": {"log10_of_the_rate_per_s": {"ωB97M-V": -11.6, "PBE0-D3(BJ)": -9.7, "r²SCAN-D4": -8.0, "ωB97M(2)": -11.2, "CCSD(T)": -10.4}, "spread_across_methods_in_powers_of_ten": 3.6, "in_ωB97M-V": {"set_by": "the saddle", "ΔH_kJ_per_mol": 274, "log10_of_the_prefactor_of_exp(−ΔH/RT)_per_s": 13.4}}, "400 °C": {"log10_of_the_rate_per_s": {"ωB97M-V": -7.8, "PBE0-D3(BJ)": -6.2, "r²SCAN-D4": -4.7, "ωB97M(2)": -7.5, "CCSD(T)": -6.8}, "spread_across_methods_in_powers_of_ten": 3.1, "in_ωB97M-V": {"set_by": "the saddle", "ΔH_kJ_per_mol": 274, "log10_of_the_prefactor_of_exp(−ΔH/RT)_per_s": 13.5}}}, "species": [{"species": "TeH(NiPr2)", "name": "(diisopropylamido)hydridotellurium", "formula": "C6H15NTe", "spin": "singlet", "starts_relaxed": {"by the learned potential": 32, "by DFT, until clearly higher": 3}, "in_PBE0-D3(BJ)": {"bonds_to_the_centre": [{"ligand": "H", "count": 1, "distances_Å": {"Te–H": 1.678}, "bond_order": 0.94, "relaxed_force_constant_N_per_m": 244, "ligand's_intrinsic_charge_e": -0.06}, {"ligand": "NiPr2", "count": 1, "distances_Å": {"Te–N": 2.009}, "bond_order": 0.92, "relaxed_force_constant_N_per_m": 265, "ligand's_intrinsic_charge_e": -0.25}], "angles_degrees": {"H–Te–N": [100]}, "centre's_charge_e": {"intrinsic": 0.32, "Bader": 0.68}, "dipole_moment_D": 1.19, "highest_filled_level_eV": -6.15, "orbital_gap_eV": 5.51, "zero_point_energy_kJ_per_mol": 527.7, "entropy_at_298_K_J_per_mol_K": 438, "strongest_harmonic_infrared_bands_[cm⁻¹,km/mol]": [[1214, 64], [2043, 89], [3047, 65], [3124, 85], [3136, 75]], "atoms_Å": "Te 0.000 0.000 0.000; H -1.326 -0.617 -0.822; C -0.989 1.092 3.101; C -1.326 -0.324 2.665; C -2.741 -0.390 2.104; N -0.278 -0.864 1.792; C 0.043 -2.287 1.934; C -0.793 -3.232 1.081; C 1.526 -2.535 1.712; H -1.717 1.448 3.832; H 0.006 1.131 3.547; H -1.009 1.775 2.248; H -1.289 -0.958 3.558; H -2.829 0.244 1.218; H -3.460 -0.030 2.843; H -3.023 -1.405 1.826; H -0.168 -2.510 2.987; H -1.860 -3.118 1.272; H -0.614 -3.044 0.019; H -0.523 -4.270 1.284; H 2.124 -1.885 2.351; H 1.774 -3.574 1.936; H 1.801 -2.343 0.672"}}, {"species": "TeH(NHiPr)", "name": "hydrido(isopropylamido)tellurium", "formula": "C3H9NTe", "spin": "singlet", "starts_relaxed": {"by the learned potential": 32, "by DFT, until clearly higher": 3}, "in_PBE0-D3(BJ)": {"bonds_to_the_centre": [{"ligand": "H", "count": 1, "distances_Å": {"Te–H": 1.676}, "bond_order": 0.94, "relaxed_force_constant_N_per_m": 247, "ligand's_intrinsic_charge_e": -0.06}, {"ligand": "NHiPr", "count": 1, "distances_Å": {"Te–N": 2.008}, "bond_order": 0.94, "relaxed_force_constant_N_per_m": 256, "ligand's_intrinsic_charge_e": -0.26}], "angles_degrees": {"H–Te–N": [100]}, "centre's_charge_e": {"intrinsic": 0.32, "Bader": 0.67}, "dipole_moment_D": 1.32, "highest_filled_level_eV": -6.26, "orbital_gap_eV": 5.33, "zero_point_energy_kJ_per_mol": 307.5, "entropy_at_298_K_J_per_mol_K": 364, "strongest_harmonic_infrared_bands_[cm⁻¹,km/mol]": [[548, 55], [753, 42], [1191, 52], [2057, 89], [3117, 45]], "atoms_Å": "Te 0.000 0.000 0.000; H -0.518 -0.649 -1.456; C 1.933 -2.731 -1.248; C 2.202 -2.056 0.087; C 2.928 -2.990 1.041; N 1.000 -1.568 0.758; H 2.864 -3.053 -1.720; H 1.302 -3.613 -1.110; H 1.426 -2.053 -1.938; H 2.829 -1.175 -0.087; H 2.315 -3.871 1.256; H 3.865 -3.339 0.604; H 3.144 -2.487 1.984; H 0.363 -2.325 0.972"}}, {"species": "propene", "name": "propene", "formula": "C3H6", "smiles": "C=CC", "spin": "singlet"}], "run_times": ["search over shapes, conformers and spins, with the learned potential OrbMol-v2, 3 runs (9 to 23 atoms): 18 to 107 s each on 4 vCPUs (AMD EPYC).", "PBE0-D3(BJ) relaxations and vibrations, in the DFT code (23 atoms): 502 s on 8 vCPUs (AMD EPYC).", "single points in four functionals, with PBE0's charges and bond orders, in the DFT code, 2 runs (23 atoms): 297 to 490 s each on 8 vCPUs (AMD EPYC, Intel Xeon).", "PBE0-D3(BJ) relaxations and vibrations, in the DFT code, 2 runs (9 to 14 atoms): 12 to 239 s each on 4 vCPUs (AMD EPYC).", "single points in four functionals, with PBE0's charges and bond orders, in the DFT code, 2 runs (9 to 14 atoms): 27 to 124 s each on 4 vCPUs (AMD EPYC).", "PBE0 single points without and with spin–orbit coupling, in the DFT code, 2 runs (23 atoms): 22 to 33 s each on 8 vCPUs (AMD EPYC).", "CCSD(T) in a triple-zeta basis, and MP2 in a quadruple-zeta one, in the DFT code, 2 runs (23 atoms): 407 to 803 s each on 32 vCPUs (AMD EPYC, Intel Xeon).", "PBE0 single points without and with spin–orbit coupling, in the DFT code, 2 runs (9 to 14 atoms): 4 to 13 s each on 4 vCPUs (AMD EPYC).", "CCSD(T) in a triple-zeta basis, and MP2 in a quadruple-zeta one, in the DFT code (14 atoms): 82 s on 16 vCPUs (AMD EPYC).", "CCSD(T) in a triple-zeta basis, and MP2 in a quadruple-zeta one, in the DFT code (9 atoms): 7 s on 8 vCPUs (AMD EPYC).", "search for the saddle point, with the learned potential OrbMol-v2 (23 atoms): 697 s on 4 vCPUs (AMD EPYC).", "PBE0-D3(BJ) saddle search and vibrations, in the DFT code (23 atoms): 251 s on 8 vCPUs (AMD EPYC)."]}